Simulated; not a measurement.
{"formula": "TaNbO5", "space_group": "Cc", "property": "piezoelectric response", "method": {"name": "r²SCAN, from the Berry phases and stresses of strained cells, the Born charges and the vibrations at Γ, at 0 K", "program": "dft", "known_error": "In our tests of r²SCAN on three crystals like wurtzite, d₃₃ was 2 to 20% from the measured one, and a soft crystal's coefficients, or those whose electrons' and atoms' parts largely cancel, can be much further off."}, "notes": ["The coefficients are the independent ones of one domain, in Voigt's notation, with x along a and y in the plane of a and b. e is for a held strain, and d for a free crystal. Both change sign in the inverted crystal.", "The values leave out spin–orbit coupling.", "The remaining notes are on the crystal's structure and ground state.", "Another structure of this formula, one from our own calculations in space group P-1, lies 47 meV per atom below the crystal.", "In a wide-gap oxide of Ti, V, Nb, Ta, Mo or W, the gap in r²SCAN is typically 0 to 15% below the measured edge of absorption, by our tests."], "values": {"largest_longitudinal_e_C_per_m2": 3.47, "largest_longitudinal_d_pC_per_N": 49.8, "largest_shear_d_pC_per_N": 75.7, "size_of_hydrostatic_d_pC_per_N": 31.2, "largest_longitudinal_g_mV_m_per_N": 114, "largest_thickness_coupling_k2_percent": 33.9, "largest_shear_thickness_coupling_k2_percent": 37.1, "largest_clamped_film_e31f_C_per_m2": 4.9, "largest_harvesting_figure_GPa": 85.1, "e_C_per_m2": {"e11": -1.08, "e12": -0.17, "e13": -0.23, "e15": 1.1, "e24": 2.0, "e26": -0.97, "e31": -1.38, "e32": 1.34, "e33": 2.38, "e35": -1.95}, "d_pC_per_N": {"d11": -7.6, "d12": 0.2, "d13": -2.6, "d15": 29.1, "d24": 67.9, "d26": -33.5, "d31": -17.8, "d32": 14.4, "d33": 32.9, "d35": -55.6}, "elastic_constants_GPa": {"C11": 252, "C12": 111, "C13": 109, "C22": 205, "C23": 55.7, "C33": 165, "C44": 35.2, "C55": 50.7, "C66": 52.5, "C15": 37.4, "C25": 26.6, "C35": 34.8, "C46": 11.6}}, "structure": {"cell": {"a": 8.301, "b": 6.425, "c": 7.726, "beta": 117.77}, "sites": [["Ta", "4a", 0, 0.0145, 0], ["Nb", "4a", 0.0032, 0.4426, 0.3179], ["O", "4a", 0.0026, 0.0965, 0.2367], ["O", "4a", 0.0305, 0.2961, 0.9322], ["O", "4a", 0.2405, 0.4505, 0.3386], ["O", "4a", 0.2679, 0.0347, 0.6163], ["O", "4a", 0.4852, 0.2049, 0.0181]], "relaxed_in": "r²SCAN", "starting_structure": "a calculated one from the Alexandria database"}, "ground_state": {"method": "r²SCAN", "program": "dft", "energy_above_hull_meV_per_atom": 50, "magnetic_order": "none"}, "notes_on_the_results": {"notes": ["The longitudinal e is largest in size along (x, y, z) = (−0.41, −0.41, 0.82), at +3.47 C/m². Of that, −0.29 comes from the electrons with the atoms held, and +3.76 from the atoms' shifts.", "A plate's most nearly longitudinal thickness vibration has a coupling k² of up to 33.9%, with the plate's normal along c, which is (x, y, z) = (−0.47, 0.00, 0.88). Along it, the static permittivity with the cell held is 20.4, and the stiffness against stretching is 126 GPa. A shear thickness vibration's k² is up to 37.1%, with the normal along (x, y, z) = (0.16, 0.00, 0.99). Its motion is along (x, y, z) = (0.94, 0.00, −0.35), with an e of 2.54 C/m² in size and a stiffness at zero field of 41.3 GPa. The static permittivity along that normal is 29.9.", "In a film that its substrate holds in the plane, the transverse coefficient e₃₁,f, which is the charge on its faces for a stretch in the plane, is up to 4.90 C/m² in size, with the film's normal along (x, y, z) = (−0.42, 0.29, 0.86). With that normal, e₃₁,f is −4.90 C/m² for a stretch along (x, y, z) = (0.89, −0.02, 0.45), against −0.56 for one across that. Of the −4.90, +0.51 comes from the electrons with the atoms held, and −5.41 from the atoms' shifts. The harvesting figure e₃₁,f²/ε is up to 85.1 GPa, with the normal along c, which is (x, y, z) = (−0.47, 0.00, 0.88), where e₃₁,f is 4.83 C/m² in size and the film's relative permittivity is 30.9.", "In size, the largest longitudinal d is 49.8 pC/N, along (x, y, z) = (−0.35, 0.54, 0.77). The largest voltage coefficient g of a plate with electrodes on its faces, which is d over the free crystal's permittivity, both along its normal, is 114 mV m/N, along (x, y, z) = (−0.52, 0.00, 0.86). The largest shear coefficient of any cut is 75.7 pC/N in size, with the field along b, and the shear in a plane that contains the field. The hydrostatic coefficient, which is the polarisation that an equal pressure on all sides gives, is 31.2 pC/N in size."]}, "run_times": {"this_property": ["r²SCAN DFPT Γ-point phonons, permittivity and Born charges with their ground state (14 atoms, 60 k-points, further k-points of its own for the field's response): 71 s on 16 vCPUs (Intel Xeon).", "r²SCAN single point with Berry-phase polarisation, 6 runs (14 atoms, 5×5×5 k-mesh): 21 to 30 s each on 4 vCPUs (AMD EPYC), summing to 2.4 min.", "r²SCAN single point with Berry-phase polarisation, 3 runs (14 atoms, 5×5×5 k-mesh): 6 to 20 s each on 16 vCPUs, summing to 37 s.", "Together these used 38 vCPU-minutes."]}}